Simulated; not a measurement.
{"formula": "Cs3Al2F9", "space_group": "P6_3/mmc", "property": "phonon spectrum", "method": {"name": "harmonic phonons by finite displacements in r²SCAN", "program": "The DFT code for the forces and phonopy 4.13 for the interpolation, with our own scripts for the force constants and sums", "known_error": "In our tests of r²SCAN on insulators without moments, the highest optical frequency at Γ, without any longitudinal shift, was typically 1.3% from the measured one (91 crystals) and the entropy at 298 K 1.2% (62), with nine in ten within about 6 and 4%, but one soft polar mode was 30% too low."}, "notes": ["The force constants are from frozen waves at 4 distinct wavevectors, on a superlattice that is at least 12 Å across.", "The LO–TO splitting is from Born charges and ε∞ found by perturbation theory with r²SCAN.", "The optical frequencies at Γ are without the shift of the longitudinal modes.", "The sums over the modes are given whether or not the crystal survives to each temperature, and leave out anharmonicity and thermal expansion.", "An instability between the calculated wavevectors could be missed, as could a weak one to a uniform strain.", "The Debye temperature is that of a Debye spectrum with the same mean frequency, and can lie far from the usual one, which rests on the sound waves.", "The dispersion's lines are in the reciprocal axes of the conventional cell, and run from Γ up to the wave that doubles the primitive cell. A point with * is interpolated, which is least sure for the lowest branches, and can make a real mode imaginary. At ζ = 0 the longitudinal modes have their shift for that direction.", "The remaining notes are on the crystal's structure and ground state.", "The gap of a halide in r²SCAN is typically 25 to 35% too narrow, by our tests."], "values": {"has_imaginary_modes": false, "highest_frequency_cm-1": 720, "optical_frequencies_at_gamma_cm-1": [37, 37, 41, 41, 50, 53, 57, 63, 63, 64, 64, 67, 67, 73, 73, 89, 92, 95, 102, 102, 104, 104, 106, 106, 107, 107, 107, 134, 139, 168, 168, 173, 173, 204, 204, 204, 204, 219, 220, 235, 235, 247, 247, 253, 253, 255, 258, 260, 260, 310, 345, 365, 365, 366, 366, 373, 373, 373, 373, 399, 399, 399, 399, 412, 424, 446, 493, 520, 521, 589, 627, 627, 630, 632, 632, 653, 653, 658, 658, 676, 678], "highest_longitudinal_frequency_at_gamma_cm-1": 720, "frequencies_at_zone_boundary_cm-1": {"A": [20, 20, 20, 20, 33, 33, 52, 52, 55, 55, 55, 55, 71, 71, 71, 71, 73, 73, 92, 92, 103, 103, 103, 103, 107, 107, 107, 107, 109, 109, 137, 137, 171, 171, 171, 171, 204, 204, 204, 204, 219, 219, 240, 240, 240, 240, 256, 256, 258, 258, 258, 258, 338, 338, 366, 366, 366, 366, 373, 373, 373, 373, 399, 399, 399, 399, 418, 418, 491, 491, 520, 520, 629, 629, 629, 629, 632, 632, 656, 656, 656, 656, 677, 677], "M": [40, 42, 42, 44, 44, 44, 47, 48, 55, 56, 64, 65, 69, 69, 70, 72, 73, 85, 86, 91, 96, 100, 102, 103, 105, 105, 107, 111, 117, 121, 140, 146, 169, 174, 177, 180, 203, 204, 205, 205, 222, 223, 234, 237, 238, 246, 252, 252, 253, 261, 263, 273, 311, 342, 366, 366, 372, 372, 373, 374, 388, 397, 399, 399, 403, 408, 409, 421, 440, 461, 518, 519, 587, 593, 627, 631, 632, 651, 654, 659, 662, 666, 676, 711], "L": [42, 42, 43, 43, 43, 43, 51, 51, 52, 52, 67, 67, 68, 68, 71, 71, 78, 78, 88, 88, 99, 99, 104, 104, 105, 105, 106, 106, 119, 119, 143, 143, 171, 171, 178, 178, 204, 204, 205, 205, 223, 223, 239, 239, 243, 243, 244, 244, 258, 258, 269, 269, 328, 328, 366, 366, 372, 372, 373, 373, 392, 392, 399, 399, 407, 407, 412, 412, 452, 452, 518, 518, 590, 590, 629, 629, 639, 639, 656, 656, 664, 664, 696, 696]}, "dispersion_cm-1": {"(ζ, 0, 0)": {"ζ = 0": [0, 0, 0, 37, 37, 41, 41, 49, 53, 57, 63, 63, 64, 64, 67, 71, 73, 73, 89, 92, 95, 102, 102, 104, 104, 106, 106, 107, 107, 134, 139, 143, 168, 168, 173, 178, 204, 204, 204, 204, 219, 220, 235, 235, 247, 247, 253, 253, 255, 258, 260, 261, 310, 345, 365, 365, 366, 366, 373, 373, 373, 383, 399, 399, 399, 403, 412, 424, 446, 493, 520, 521, 589, 627, 627, 630, 631, 631, 653, 653, 658, 675, 678, 720], "ζ = 1/4*": [24, 25, 40, 42, 43, 44, 45, 49, 53, 53, 63, 64, 65, 67, 71, 71, 72, 74, 81, 92, 97, 97, 103, 105, 107, 108, 108, 111, 114, 133, 137, 143, 168, 173, 174, 178, 203, 204, 204, 204, 221, 221, 235, 237, 243, 246, 249, 253, 254, 259, 261, 268, 311, 344, 366, 366, 369, 370, 372, 373, 384, 388, 399, 399, 401, 405, 411, 422, 443, 476, 519, 520, 588, 603, 627, 629, 631, 649, 653, 659, 660, 671, 676, 715], "ζ = 1/2": [40, 42, 42, 44, 44, 44, 47, 48, 55, 56, 64, 65, 69, 69, 70, 72, 73, 85, 86, 91, 96, 100, 102, 103, 105, 105, 107, 111, 117, 121, 140, 146, 169, 174, 177, 180, 203, 204, 205, 205, 222, 223, 234, 237, 238, 246, 252, 252, 253, 261, 263, 273, 311, 342, 366, 366, 372, 372, 373, 374, 388, 397, 399, 399, 403, 408, 409, 421, 440, 461, 518, 519, 587, 593, 627, 631, 632, 651, 654, 659, 662, 666, 676, 711]}, "(ζ, ζ, 0)": {"ζ = 0": [0, 0, 0, 37, 37, 41, 41, 49, 53, 57, 63, 63, 64, 64, 67, 71, 73, 73, 89, 92, 95, 102, 102, 104, 104, 106, 106, 107, 107, 134, 139, 143, 168, 168, 173, 178, 204, 204, 204, 204, 219, 220, 235, 235, 247, 247, 253, 253, 255, 258, 260, 261, 310, 345, 365, 365, 366, 366, 373, 373, 373, 383, 399, 399, 399, 403, 412, 424, 446, 493, 520, 521, 589, 627, 627, 630, 631, 631, 653, 653, 658, 675, 678, 720], "ζ = 1/3*": [39, 39, 44, 44, 48, 49, 59, 59, 62, 62, 64, 64, 66, 66, 66, 69, 69, 83, 85, 91, 96, 96, 98, 105, 109, 109, 110, 110, 117, 117, 141, 147, 172, 172, 178, 178, 203, 203, 205, 205, 223, 224, 236, 236, 236, 249, 249, 252, 258, 258, 267, 267, 311, 342, 366, 366, 374, 374, 374, 374, 393, 393, 400, 400, 404, 407, 407, 421, 440, 458, 517, 519, 586, 592, 628, 628, 643, 643, 661, 663, 663, 665, 687, 687], "ζ = 1/2": [40, 42, 42, 44, 44, 44, 47, 48, 55, 56, 64, 65, 69, 69, 70, 72, 73, 85, 86, 91, 96, 100, 102, 103, 105, 105, 107, 111, 117, 121, 140, 146, 169, 174, 177, 180, 203, 204, 205, 205, 222, 223, 234, 237, 238, 246, 252, 252, 253, 261, 263, 273, 311, 342, 366, 366, 372, 372, 373, 374, 388, 397, 399, 399, 403, 408, 409, 421, 440, 461, 518, 519, 587, 593, 627, 631, 632, 651, 654, 659, 662, 666, 676, 711]}, "(0, 0, ζ)": {"ζ = 0": [0, 0, 0, 37, 37, 41, 41, 49, 53, 57, 63, 64, 64, 67, 67, 73, 73, 76, 89, 95, 102, 102, 104, 104, 106, 106, 107, 107, 107, 110, 134, 139, 168, 168, 173, 173, 204, 204, 204, 204, 219, 220, 235, 235, 247, 247, 253, 253, 255, 258, 260, 260, 332, 345, 365, 365, 366, 366, 373, 373, 373, 373, 399, 399, 399, 399, 412, 424, 488, 493, 520, 521, 627, 627, 630, 631, 631, 634, 653, 653, 658, 658, 675, 678], "ζ = 1/4*": [10, 10, 17, 29, 29, 46, 48, 48, 52, 53, 61, 61, 68, 69, 69, 72, 72, 76, 90, 94, 102, 102, 104, 104, 106, 106, 107, 107, 108, 110, 135, 139, 169, 169, 172, 172, 204, 204, 204, 204, 219, 220, 237, 237, 244, 244, 255, 255, 255, 258, 260, 260, 334, 343, 365, 365, 366, 366, 373, 373, 373, 373, 399, 399, 399, 399, 414, 422, 489, 492, 520, 521, 627, 627, 631, 631, 631, 633, 654, 654, 658, 658, 676, 678], "ζ = 1/2": [20, 20, 20, 20, 33, 33, 52, 52, 55, 55, 55, 55, 71, 71, 71, 71, 73, 73, 92, 92, 103, 103, 103, 103, 107, 107, 107, 107, 109, 109, 137, 137, 171, 171, 171, 171, 204, 204, 204, 204, 219, 219, 240, 240, 240, 240, 256, 256, 258, 258, 258, 258, 338, 338, 366, 366, 366, 366, 373, 373, 373, 373, 399, 399, 399, 399, 418, 418, 491, 491, 520, 520, 629, 629, 629, 629, 632, 632, 656, 656, 656, 656, 677, 677]}}, "density_of_states": {"bin_width_cm-1": 40, "percent_of_modes": [3, 19, 14, 3, 5, 10, 9, 1, 2, 12, 5, 2, 2, 0, 2, 4, 6, 2]}, "mean_frequency_cm-1": 271, "mean_frequency_by_element_cm-1": {"Cs": 65, "Al": 451, "F": 300}, "debye_temperature_of_the_mean_frequency_K": 520, "widest_gap_cm-1": 65, "branch_groups": [{"branches": 32, "range_cm-1": [0, 147], "kinetic_energy_percent": {"Cs": 56, "F": 38}}, {"branches": 4, "range_cm-1": [168, 180], "kinetic_energy_percent": {"F": 99}}, {"branches": 4, "range_cm-1": [203, 205], "kinetic_energy_percent": {"F": 68, "Al": 32}}, {"branches": 2, "range_cm-1": [219, 224], "kinetic_energy_percent": {"F": 100}}, {"branches": 10, "range_cm-1": [234, 273], "kinetic_energy_percent": {"F": 97}}, {"branches": 2, "range_cm-1": [310, 345], "kinetic_energy_percent": {"F": 86, "Al": 14}}, {"branches": 14, "range_cm-1": [365, 424], "kinetic_energy_percent": {"F": 88, "Al": 12}}, {"branches": 2, "range_cm-1": [440, 493], "kinetic_energy_percent": {"F": 68, "Al": 32}}, {"branches": 2, "range_cm-1": [517, 521], "kinetic_energy_percent": {"F": 97}}, {"branches": 12, "range_cm-1": [586, 720], "kinetic_energy_percent": {"F": 51, "Al": 49}}], "zero_point_energy_meV_per_atom": 50.4, "vibrational_free_energy_meV_per_atom": {"50 K": 50, "100 K": 46, "200 K": 29, "298 K": 3, "600 K": -115, "1000 K": -327}, "vibrational_entropy_J_per_K_mol_atoms": {"50 K": 4.5, "100 K": 10.9, "200 K": 21.2, "298 K": 29.0, "600 K": 44.7, "1000 K": 57.0}, "isochoric_heat_capacity_J_per_K_mol_atoms": {"50 K": 6.8, "100 K": 11.9, "200 K": 17.9, "298 K": 20.8, "600 K": 23.7, "1000 K": 24.5}, "isochoric_specific_heat_at_298_K_J_per_g_K": 0.467, "mean_on_site_force_constant_N_per_m": {"Cs": 39, "Al": 403, "F": 133}, "rms_displacement_along_one_axis_at_298_K_Å": {"Cs": 0.144, "Al": 0.116, "F": 0.139}, "rms_displacement_along_one_axis_at_0_K_Å": {"Cs": 0.048, "Al": 0.051, "F": 0.067}, "rms_displacement_by_axis_at_298_K_Å": {"Cs": {"c": 0.157, "perpendicular to c": 0.136}, "Al": {"c": 0.115, "perpendicular to c": 0.116}, "F": {"c": 0.135, "perpendicular to c": 0.141}}}, "structure": {"cell": {"a": 6.252, "c": 14.503}, "sites": [["Cs", "2c", "1/3", "2/3", 0.25], ["Cs", "4f", "1/3", "2/3", 0.5645], ["Al", "4e", 0, 0, 0.1562], ["F", "6h", 0.874, 0.748, 0.25], ["F", "12k", 0.1415, 0.283, 0.0992]], "relaxed_in": "r²SCAN", "starting_structure": "a measured one from the Crystallography Open Database"}, "ground_state": {"method": "r²SCAN", "program": "dft", "energy_above_hull_meV_per_atom": 0, "magnetic_order": "none"}, "notes_on_the_results": {"notes": ["The zone's boundary is listed only where a wave doubles the cell. The softest mode there has 65% of its kinetic energy on Cs and 27% on F, and moves the atoms mostly perpendicular to c."]}, "run_times": {"this_property": ["r²SCAN single point (28 atoms, 32 k-points): 25 s on 4 vCPUs (AMD EPYC).", "r²SCAN single point, 44 runs: from 11 s (28 atoms, 32 k-points) to 25 s (56 atoms, 16 k-points) on 16 vCPUs, summing to 14 min.", "r²SCAN DFPT permittivity and Born charges with their ground state (28 atoms, 32 k-points, further k-points of its own for the field's response): 19 s on 16 vCPUs (AMD EPYC).", "phonopy, phonon spectrum and thermal properties from given force constants (28 atoms): 5 s on 4 vCPUs (AMD EPYC).", "phonopy, phonon density of states from given force constants (28 atoms): 3 s on 4 vCPUs (AMD EPYC).", "phonopy, phonon dispersion from given force constants (28 atoms): 2 s on 4 vCPUs (AMD EPYC).", "Together these used 3.8 vCPU-hours."]}}